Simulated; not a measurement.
{"formula": "Ba4LaMn3O12", "space_group": "R-3m", "property": "band gap", "method": {"name": "HSE06, without phonons or spin–orbit coupling", "program": "dft", "known_error": "In our tests HSE06 and r²SCAN disagreed on which magnets are half-metals, as on Co₂MnSi and Co₂FeSi, and we have no test of one spin's gap against measurement."}, "notes": ["HSE06 exaggerates a metal's splitting of the spins, and can make a half-metal of one that really has no such gap, or no moments.", "The calculation keeps the crystal's symmetry, so it could miss a gap that needs orbitals or charges to order, or atoms to pair.", "The remaining notes are on the crystal's structure and ground state.", "r²SCAN+U can choose the wrong magnetic order, or give one to a crystal that really has none."], "caution": "The crystal's structure or ground state is in some doubt; see the notes after the results.", "structure": {"cell": {"a": 5.828, "c": 29.748}, "sites": [["Ba", "6c", 0, 0, 0.131], ["Ba", "6c", 0, 0, 0.2737], ["La", "3a", 0, 0, 0], ["Mn", "3b", 0, 0, 0.5], ["Mn", "6c", 0, 0, 0.4137], ["O", "18h", 0.146, 0.854, 0.4598], ["O", "18h", 0.1553, 0.8447, 0.6166]], "relaxed_in": "r²SCAN+U (U = 1.7 eV on Mn)", "starting_structure": "a guess, made by putting other elements into another crystal's structure, and relaxing or resizing it with learned potentials"}, "values": {"band_gap_eV": 0.0, "gap_of_one_spin_eV": 3.79, "sizes_of_the_largest_moments_within_atomic_spheres_μB": {"Mn": 2.59}}, "ground_state": {"method": "r²SCAN+U", "program": "dft", "energy_above_hull_meV_per_atom": 45, "band_gap_eV": 0.0, "magnetic_order": "ferromagnetic", "kind_of_order_is_decided_in_this_method": false}, "notes_on_the_results": {"notes": ["It is a half-metal in HSE06: the minority spin has a gap of 3.79 eV, with the Fermi level about 0.3 eV above the gap's lower edge.", "In r²SCAN+U it isn't a half-metal.", "The remaining notes are on the crystal's structure and ground state.", "The magnetic order is undecided, since the lowest states are too close to rank with confidence.", "The ground state's Fermi level lies about 0.2 eV below a gap of about 2.7 eV, with 1 hole between them for every 20 atoms. A functional without exact exchange, or a high symmetry, can spread out a carrier that the real crystal traps.", "The crystal comes out as a metal with its U, which suits insulators: a U favours moments, and an order of charges or orbitals that would open a gap can be missed."]}, "run_times": {"this_property": ["HSE06 single point with band energies, 2 runs (20 atoms, 50 k-points, bands at 8 k-points, spin-polarised): 7.9 to 10 min each on 16 vCPUs (AMD EPYC).", "PBEsol+U single point, 6 runs (20 atoms, 16 k-points, spin-polarised): 9 to 23 s each on 4 vCPUs (AMD EPYC), summing to 98 s.", "PBEsol+U search for the lowest filling of the orbitals (20 atoms, 16 k-points, spin-polarised, light settings): 9 s on 4 vCPUs (AMD EPYC).", "Together these used 4.9 vCPU-hours."]}}